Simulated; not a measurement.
{"formula": "MoSi", "space_group": "Cmcm", "property": "plasma frequency and Fermi velocity", "method": {"name": "r²SCAN", "program": "The DFT code and BoltzTraP2 26.3.1", "known_error": "In our tests on 28 metals, its plasma frequencies missed the measured ones by 13% in the median and were mostly too high, most of all in the magnets Fe and FeSn, at 1.7 and 2.6 times the measured."}, "notes": ["BoltzTraP2 interpolated the bands from 605 irreducible k-points. The sums over the Fermi surface are at 300 K, without spin–orbit coupling. The plasma frequency is Drude's, unscreened. All electrons are taken to have one mean free path λ, which isn't calculated. Correlations that make electrons heavier are left out."], "caution": "The crystal's structure or ground state is in some doubt; see the notes after the results.", "structure": {"cell": {"a": 3.066, "b": 8.895, "c": 4.116}, "sites": [["Mo", "4c", 0, 0.1387, 0.25], ["Si", "4c", 0, 0.4145, 0.25]], "relaxed_in": "r²SCAN", "starting_structure": "a calculated one from the Alexandria database"}, "values": {"plasma_frequency_eV": 3.51, "rms_fermi_velocity_1e5_m_per_s": 4.06, "resistivity_times_mean_free_path_1e-16_ohm_m2": 17.1, "lowest_plasma_frequency_eV": 3.0, "highest_plasma_frequency_eV": 4.01, "resistivity_times_mean_free_path_along_best_axis_1e-16_ohm_m2": 14.3, "resistivity_times_mean_free_path_along_worst_axis_1e-16_ohm_m2": 22.2}, "ground_state": {"method": "r²SCAN", "program": "dft", "energy_above_hull_meV_per_atom": 100, "magnetic_order": "none"}, "notes_on_the_results": {"notes": ["The plasma frequency is 4.01 eV along b, 3.46 along c and 3.00 along a, with a root mean square of 3.51. On their own k-mesh, these sums have 0.40 states per eV and atom at the Fermi level.", "The resistivity times λ is 14.3 × 10⁻¹⁶ Ω m² along b, 16.7 along c and 22.2 along a, with a harmonic mean of 17.1.", "The remaining notes are on the crystal's structure and ground state.", "Another structure of this formula, one from Alexandria in space group P4/nmm, lies 43 meV per atom below the crystal."]}, "run_times": {"this_property": ["r²SCAN single point with band energies, 3 runs (4 atoms, 756 k-points): from 8 s (bands at 320 k-points) to 10 s (bands at 605 k-points) on 4 vCPUs (AMD EPYC), summing to 28 s.", "BoltzTraP2, band interpolation and Boltzmann transport, 2 runs (4 atoms, 4 bands): 5 s (228 irreducible k-points) and 6 s (605 irreducible k-points) on 4 vCPUs (AMD EPYC).", "Together these used 2.6 vCPU-minutes."]}}